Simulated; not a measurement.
{"property": "core-level binding energies and their shifts (XPS)", "surface": "β-Si₃N₄(0001) with 6.0 NH₂ and 6.0 NH per nm²", "species": "What this step leaves on the surface.", "step": "Co-reactant's ligand exchange, on β-Si₃N₄(0001) with 6.0 NH₂ and 6.0 NH per nm²: first Hf(NMe₂)₄ binds at N–H and loses NMe₂ as HNMe₂; and in this step N₂H₄ replaces the grafted group's NMe₂ with NHNH₂, releasing HNMe₂", "equation": "N–Hf(NMe₂)₃* + N₂H₄ → N–Hf(NMe₂)₂(NHNH₂)* + HNMe₂", "notation": "A star marks what is bound to the surface. The atoms before a grafted atom count the surface's hydrogens that its ligands have taken, and it may be bonded to more. NMe₂ is dimethylamido.", "molecules": ["Hf(NMe₂)₄, tetrakis(dimethylamido)hafnium (TDMAH)", "N₂H₄, hydrazine", "HNMe₂, dimethylamine"], "structure_from": "r²SCAN+rVV10 in our DFT code relaxed it, after a search with a learned potential. In that functional the step's energy is -0.40 eV, where a negative one is downhill. That doesn't show that the step occurs, and the product may have lower forms.", "series": ["Core levels after a step on several surfaces: first Hf(NMe₂)₄ binds at X–H and loses NMe₂ as HNMe₂; and in this step N₂H₄ replaces the grafted group's NMe₂ with NHNH₂, releasing HNMe₂, changing the surface", "Core levels after a step on β-Si₃N₄(0001) with 6.0 NH₂ and 6.0 NH per nm²: first M(NMe₂)₄ binds at N–H and loses NMe₂ as HNMe₂; and in this step N₂H₄ replaces the grafted group's NMe₂ with NHNH₂, releasing HNMe₂, changing the central atom M", "Core levels after a step on β-Si₃N₄(0001) with 6.0 NH₂ and 6.0 NH per nm²: first HfL₄ binds at N–H and loses L as HL; and in this step N₂H₄ replaces the grafted group's L with NHNH₂, releasing HL, changing the ligand L", "Core levels after a step on β-Si₃N₄(0001) with 6.0 NH₂ and 6.0 NH per nm²: first a precursor of Hf binds at N–H and loses NMe₂ as HNMe₂; and in this step N₂H₄ replaces the grafted group's NMe₂ with NHNH₂, releasing HNMe₂, changing the rest of the precursor", "Core levels after a step on β-Si₃N₄(0001) with 6.0 NH₂ and 6.0 NH per nm²: first Hf(NMe₂)₄ binds at N–H and loses NMe₂ as HNMe₂; and in this step HY replaces the grafted group's NMe₂ with Y, releasing HNMe₂, changing the molecule HY"], "slab": "The slab was cut from the bulk crystal, with five atomic planes. Its lowest layers are held at the bulk's places, and their cut bonds are capped with H. Its top was annealed with the learned potential PET-MAD-S 1.6, and r²SCAN+rVV10 then chose among several forms. Here its cell has 45 Si, 73 N, 59 H, Hf and 4 C in all, on 1.50 nm², which makes 0.67 of the added species per nm². The crystal's own narrow channels run straight through the slab, to its held back.", "definition": "A binding energy is the energy that takes one electron out of that atom's core shell, with the other electrons relaxed and the nuclei held, as in the main line of an X-ray photoelectron spectrum (XPS). It counts from the clean face's vacuum level, with the substrate's own lines held where they are on the clean face, as spectra are aligned in practice. A measured spectrum counts from the sample's Fermi level, and so lies several eV lower, so it's the distances between the lines here, the substrate's included, that compare with one. A shift is this line less the other, so that a positive one is a higher binding energy. Its initial-state part is the change in the depth of the shell's Kohn–Sham level without a hole, and its final-state part is the rest, which is negative where the hole is better screened. Satellites, multiplets and vibrations are left out.", "method": "Plane-wave PAW DFT in VASP 6.6.1, in r²SCAN, HSE06 and PBEsol, all on that one structure, with a cutoff of 450 eV, real-space projectors, Gaussian smearing of 0.05 eV, the Γ point, and the Coulomb kernel cut off across the vacuum. The PAW files are Si_GW, N_GW, H, Hf_sv_GW and C. Each energy is the difference of two self-consistent total energies, with and without the hole (ΔSCF). The hole is spherical and has no spin, and the rest of the core is frozen. The runs have no spin. The electron leaves the slab. Our own classical correction turns the thin slab, with a hole in every cell, into a thick solid with one hole. It treats the hole as a charge in a layered dielectric (after Komsa and Pasquarello, Phys. Rev. Lett. 110, 095505, 2013), whose permittivity is the slab's own answer to a field in r²SCAN. With a hole the bands' fillings are held, with few or no empty bands, so VASP's warnings of too few bands and of their order are expected. The energy is minimised until a step gains under 3 meV, or for at most 16 steps (twice, if those still gain over 30), in PBEsol from the ground state's orbitals, and then in each other functional from the last one's. That aims at the state which grows out of the ground state, though where the hole pulls an empty level down, electrons can drift into it. Charges are Bader's, from critic2, and count the hole's own. They're only a rough guide to a shift, since a hole makes its atom's basin swell, and the border between two atoms of one element moves easily. So a species' gain of Bader electrons overstates what the hole draws from the slab, most of all where its atom is bonded to the surface. A bond here is a distance within about 0.4 Å of the sum of two covalent radii.", "scale": "The calculation gives only differences, so each functional is made to match one measured line of each element, which no shift depends on: Hf 4f7/2 at 14.2 eV from the Fermi level in hafnium (as given by the X-Ray Data Booklet), with HSE06 made to match r²SCAN on HfCl4 gas instead; N 1s at 405.52 eV in NH3 gas (as given by Jana and Herbert, 2023); C 1s at 290.84 eV in CH4 gas (as given by Wang and Chong, 2025); Si 2p3/2 at 107.1 eV in SiH4 gas (our estimate from the 107.3 eV that Ozaki et al., 2016 give for Si 2p, which we take for the doublet's centre). ", "known_errors": "Our lab check was on OH, water and small molecules on oxides, half of them on TiO₂. r²SCAN missed 14 measured shifts between two lines of one element in one sample by 0.30 eV on average, or 11% of their mean size (HSE06 by 0.31 eV and PBEsol by 0.29 eV), and by 1.1 at most, and had the right sign in 14 of the 14 of 0.2 eV or more. It missed 4 distances between lines of unlike elements by 0.34 eV on average, or 0.16% (HSE06 by 0.26 eV and PBEsol by 0.53 eV), and by 0.5 at most. That met our own marks. It had no case like this one, with such a species on this sort of substrate, so these values' errors may be larger. A transition metal's own line in a compound is less sure: r²SCAN missed 6 measured shifts of Ti, Cr, Fe and Co between gases by 0.45 eV on average, or 18% (HSE06 by 0.30 eV). The scale of Hf is set in a metallic crystal, and carries over to other materials less well. On such scales r²SCAN's binding energies of gases were off from measurements by -0.1 to +0.1 eV for Sn, -1.2 to -0.3 eV for Ti, -1.1 to -0.3 eV for Cr, +0.3 to +0.4 eV for Fe and +0.2 to +0.9 eV for Co (at most 0.3%), and no other element was tested. A distance between such a line and another element's has that error too, and shifts between like compounds should be surer. On the molecules by which we chose the PAW files, r²SCAN's shifts differed on average from those of all-electron PySCF, whose whole core relaxes, by 0.04 eV for Hf (2%; 3 molecules; 0.25 eV in the final-state part alone), 0.04 eV for N (1%; 8 molecules; 0.02 eV in the final-state part alone), 0.05 eV for C (1%; 10 molecules; 0.03 eV in the final-state part alone) and 0.18 eV for Si (7%; 6 molecules; 0.11 eV in the final-state part alone). In tests on a few insulators and semiconductors, a line moved by 0.03 eV on average and 0.16 at most with the holes twice as far apart, at the same coverage (21 holes, in PBEsol); by 0.03 eV on average and 0.10 at most with a thicker slab (9 holes, in PBEsol); by 0.01 eV on average and 0.08 at most with a finer k-mesh (15 holes, in PBEsol); by 0.03 eV on average and 0.13 at most with a cutoff of 600 eV and exact projectors (9 holes, in r²SCAN). Between our thin slabs of one compound, the distance of the substrate's own lines from each other varies by up to about 0.4 eV (0.7 in SrTiO₃). No shift of a surface species from a free molecule was checked against measurements, and such a one also has the error of the face's vacuum level. The lines are for this coverage, and include the field of the species in the other cells. In three PBEsol tests outside metals, a quarter of the coverage moved a line by 0.14 to 0.37 eV, or 14 to 27% of the species' change to the vacuum level. A line also depends on its structure: bonds 0.02 Å shorter moved one molecule's Hf 4f by 0.22 eV.", "substrate": {"about": "Its own lines are of a hole on one atom near the clean slab's middle, which is only 4 Å under its outermost atoms, moved by their initial-state shifts to the mean of that element's atoms there.", "binding_energy_eV": {"Si 2p3/2": {"r²SCAN": 104.67, "HSE06": 104.68, "PBEsol": 104.55}, "N 1s": {"r²SCAN": 400.42, "HSE06": 400.44, "PBEsol": 400.55}}, "standard_deviation_of_those_atoms'_levels_in_r²SCAN_eV": {"Si": 0.05, "N": 0.1}, "electronic_permittivity_in_the_slab's_middle_in_r²SCAN": 4.0, "change_of_the_vacuum_level_from_the_clean_face's_in_r²SCAN_eV": 0.43}, "lines": [{"line": "Hf 4f7/2", "atom": "Hf1", "which_is": "Hf in C4H15HfN4, bonded to 3 N, and to 2 N of the surface", "atoms_like_it_with_itself": 1, "bond_lengths_ang": {"N": [2.05, 2.06, 2.12], "surface N": [2.11, 2.5]}, "height_over_the_clean_face's_outermost_heavy_atom_ang": 1.5, "binding_energy_eV": {"r²SCAN": 19.08, "HSE06": 19.04, "PBEsol": 18.76}, "shifts": [{"from": "free Hf(NMe2)4's Hf bonded to 4 N", "eV": {"r²SCAN": -1.12, "HSE06": -1.14, "PBEsol": -1.16}, "initial-state_part_in_r²SCAN_eV": -0.25, "final-state_part_in_r²SCAN_eV": -0.87}], "in_r²SCAN": {"bader_charge_without_and_with_the_hole_e": [2.4, 2.4], "species'_gain_of_bader_electrons_with_the_hole": 0.36, "correction_for_the_hole's_images_already_included_eV": 2.39}}, {"line": "N 1s", "atom": "N2", "which_is": "N in C4H15HfN4, bonded to 2 H and N", "atoms_like_it_with_itself": 1, "bond_lengths_ang": {"H": [1.02, 1.02], "N": [1.43]}, "hydrogen_bonds": ["accepted from N, 1.94 Å from the H"], "height_over_the_clean_face's_outermost_heavy_atom_ang": 1.7, "binding_energy_eV": {"r²SCAN": 403.78, "HSE06": 403.81, "PBEsol": 403.8}, "shifts": [{"from": "the substrate's own line", "eV": {"r²SCAN": 3.36, "HSE06": 3.38, "PBEsol": 3.25}, "initial-state_part_in_r²SCAN_eV": 2.26, "final-state_part_in_r²SCAN_eV": 1.1}, {"from": "free N2H4's N bonded to 2 H and N", "eV": {"r²SCAN": -2.18, "HSE06": -2.18, "PBEsol": -2.2}, "initial-state_part_in_r²SCAN_eV": -0.25, "final-state_part_in_r²SCAN_eV": -1.93}], "in_r²SCAN": {"bader_charge_without_and_with_the_hole_e": [-0.8, -0.94], "species'_gain_of_bader_electrons_with_the_hole": 0.15, "correction_for_the_hole's_images_already_included_eV": 2.38}}, {"line": "C 1s", "atom": "C3", "which_is": "C in C4H15HfN4, bonded to 3 H and N", "atoms_like_it_with_itself": 4, "bond_lengths_ang": {"H": [1.09, 1.1, 1.11], "N": [1.45]}, "height_over_the_clean_face's_outermost_heavy_atom_ang": 2.9, "binding_energy_eV": {"r²SCAN": 289.23, "HSE06": 289.23, "PBEsol": 289.22}, "shifts": [{"from": "free Hf(NMe2)4's C bonded to 3 H and N (the mean of 8 such atoms, at 290.92 eV in r²SCAN, which lie from 290.85 to 290.98)", "eV": {"r²SCAN": -1.69, "HSE06": -1.71, "PBEsol": -1.67}, "initial-state_part_in_r²SCAN_eV": -0.78, "final-state_part_in_r²SCAN_eV": -0.91}], "in_r²SCAN": {"bader_charge_without_and_with_the_hole_e": [0.36, -0.76], "species'_gain_of_bader_electrons_with_the_hole": 0.11, "range_of_the_like_atoms'_initial-state_shifts_from_this_one_eV": [-0.04, 0.27], "correction_for_the_hole's_images_already_included_eV": 2.51}}, {"line": "N 1s", "atom": "N4", "which_is": "N in C4H15HfN4, bonded to H, N and Hf", "atoms_like_it_with_itself": 1, "bond_lengths_ang": {"H": [1.02], "N": [1.43], "Hf": [2.12]}, "hydrogen_bonds": ["accepted from N, 2.14 Å from the H"], "height_over_the_clean_face's_outermost_heavy_atom_ang": 2.2, "binding_energy_eV": {"r²SCAN": 402.01, "HSE06": 402.03, "PBEsol": 402.13}, "shifts": [{"from": "the substrate's own line", "eV": {"r²SCAN": 1.59, "HSE06": 1.6, "PBEsol": 1.58}, "initial-state_part_in_r²SCAN_eV": 1.01, "final-state_part_in_r²SCAN_eV": 0.58}, {"from": "free N2H4's N bonded to 2 H and N", "eV": {"r²SCAN": -3.95, "HSE06": -3.96, "PBEsol": -3.88}, "initial-state_part_in_r²SCAN_eV": -1.5, "final-state_part_in_r²SCAN_eV": -2.45}], "in_r²SCAN": {"bader_charge_without_and_with_the_hole_e": [-0.95, -0.91], "species'_gain_of_bader_electrons_with_the_hole": 0.19, "correction_for_the_hole's_images_already_included_eV": 2.42}}, {"line": "N 1s", "atom": "N5", "which_is": "N in C4H15HfN4, bonded to 2 C and Hf", "atoms_like_it_with_itself": 2, "bond_lengths_ang": {"C": [1.44, 1.45], "Hf": [2.06]}, "height_over_the_clean_face's_outermost_heavy_atom_ang": 3.0, "binding_energy_eV": {"r²SCAN": 401.21, "HSE06": 401.23, "PBEsol": 401.43}, "shifts": [{"from": "the substrate's own line", "eV": {"r²SCAN": 0.79, "HSE06": 0.8, "PBEsol": 0.88}, "initial-state_part_in_r²SCAN_eV": 0.4, "final-state_part_in_r²SCAN_eV": 0.39}, {"from": "free Hf(NMe2)4's N bonded to 2 C and Hf", "eV": {"r²SCAN": -1.75, "HSE06": -1.77, "PBEsol": -1.7}, "initial-state_part_in_r²SCAN_eV": -0.94, "final-state_part_in_r²SCAN_eV": -0.81}], "in_r²SCAN": {"bader_charge_without_and_with_the_hole_e": [-1.25, -1.18], "species'_gain_of_bader_electrons_with_the_hole": 0.16, "range_of_the_like_atoms'_initial-state_shifts_from_this_one_eV": [0.0, 0.32], "correction_for_the_hole's_images_already_included_eV": 2.52}}, {"line": "N 1s", "atom": "N6", "which_is": "surface N bonded to 2 H and Si, and to Hf of the species", "atoms_like_it_with_itself": 1, "bond_lengths_ang": {"H": [1.02, 1.03], "Si": [1.75], "species Hf": [2.5]}, "hydrogen_bonds": ["donated to N, 1.94 Å from the H"], "height_over_the_clean_face's_outermost_heavy_atom_ang": 0.2, "binding_energy_eV": {"r²SCAN": 402.23, "HSE06": 402.28, "PBEsol": 402.21}, "shifts": [{"from": "the substrate's own line", "eV": {"r²SCAN": 1.81, "HSE06": 1.84, "PBEsol": 1.65}, "initial-state_part_in_r²SCAN_eV": 1.18, "final-state_part_in_r²SCAN_eV": 0.63}], "in_r²SCAN": {"bader_charge_without_and_with_the_hole_e": [-1.67, -1.46], "correction_for_the_hole's_images_already_included_eV": 2.21}}, {"line": "N 1s", "atom": "N7", "which_is": "surface N bonded to H and Si, and to Hf of the species", "atoms_like_it_with_itself": 1, "bond_lengths_ang": {"H": [1.01], "Si": [1.7], "species Hf": [2.11]}, "hydrogen_bonds": ["accepted from N, 2.30 Å from the H"], "height_over_the_clean_face's_outermost_heavy_atom_ang": 0.1, "binding_energy_eV": {"r²SCAN": 400.3, "HSE06": 400.34, "PBEsol": 400.44}, "shifts": [{"from": "the substrate's own line", "eV": {"r²SCAN": -0.12, "HSE06": -0.1, "PBEsol": -0.11}, "initial-state_part_in_r²SCAN_eV": -0.21, "final-state_part_in_r²SCAN_eV": 0.09}], "in_r²SCAN": {"bader_charge_without_and_with_the_hole_e": [-1.8, -1.48], "correction_for_the_hole's_images_already_included_eV": 2.22}}], "agreement_of_the_functionals": {"shifts_whose_sign_they_agree_on": 9, "shifts_whose_sign_they_disagree_on": 0, "other_shifts_within_0.1_eV_of_zero_in_one_or_more": 1, "their_mean_span": "0.07 eV, or 4% of the shifts' mean size"}, "clean_face's_top_atoms'_binding_energies_in_r²SCAN_eV": ["N bonded to 2 H and Si, 0.0 Å deep: 402.16", "N bonded to H and 2 Si, 1.5 Å deep: 400.95", "N bonded to 3 Si, 1.2 Å deep: 400.59", "N bonded to 3 Si, 2.9 Å deep: 400.64"], "structure": {"about": "In Å, with z along the outward normal. The atoms with lines are numbered, and the rest of the species and the slab's nearest atoms follow.", "cell_ang": [[13.158, 0.0, 0.0], [-6.579, 11.395, 0.0], [0.0, 0.0, 24.0]], "atoms": ["Hf1 0.00 0.00 0.00", "N2 2.94 -1.36 0.28", "C3 0.62 2.63 1.41", "N4 1.95 -0.42 0.72", "N5 -0.02 1.35 1.56", "N6 0.65 -2.04 -1.29", "N7 -0.81 1.40 -1.36", "C -1.36 -2.44 1.42", "N -1.50 -1.14 0.80", "C -2.75 -0.51 1.16", "H -1.45 -2.38 2.52", "H -2.13 -3.15 1.08", "H -0.38 -2.87 1.20", "H -3.62 -1.12 0.87", "H -2.86 0.46 0.65", "H -2.83 -0.33 2.24", "C -0.14 0.99 2.95", "H 0.72 2.90 0.36", "H 1.63 2.65 1.86", "H 0.05 3.43 1.91", "H -0.63 0.02 3.05", "H 0.84 0.93 3.45", "H -0.73 1.73 3.51", "H 2.27 0.07 1.55", "H 3.13 -2.04 1.02", "H 3.81 -0.88 0.10", "H -1.51 2.08 -1.12", "H 0.20 -2.93 -1.16", "H 1.62 -2.10 -0.94", "Si 0.02 1.58 -2.83", "Si 0.41 -1.37 -2.89", "H 5.11 -1.45 -1.28", "H 2.82 1.03 -0.59", "H -3.92 -2.72 -0.64", "H 0.68 4.44 -1.30", "H -1.65 -0.54 -2.28", "H 3.33 -1.72 -2.14", "H -2.45 -2.18 -1.19", "N 1.10 0.20 -2.67", "N -3.39 -2.46 -1.45", "N -1.27 -1.19 -2.97", "N 3.26 1.34 -1.46", "N 5.65 -2.29 -1.45", "H 1.81 2.90 -2.24", "H -3.47 2.03 -2.23", "N 1.06 2.93 -2.94", "H 4.22 1.62 -1.35", "N -0.88 1.61 -4.32", "H 6.16 -2.54 -0.62", "H 1.80 -4.67 -2.22"]}, "run_times": ["the ground state of a slab in VASP, in PBEsol and then r²SCAN and then HSE06, with its answer to a field (182 atoms): 2,956 s on 16 vCPUs (AMD EPYC).", "a core hole of a slab in VASP, in PBEsol and then r²SCAN and then HSE06, 7 runs (182 atoms): 1,234 to 1,806 s each on 16 vCPUs (AMD EPYC)."]}